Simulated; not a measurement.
{"material": "amorphous Sm₀.₆Hf₀.₄O₁.₇ on 4H-SiC", "family": "amorphous insulators on GaN and silicon carbide", "design": {"channel": "4H-SiC", "host": "Sm", "guest": "Hf", "share": 0.4, "nitrogen": 0}, "what": "band alignment of amorphous Sm₀.₆Hf₀.₄O₁.₇ on 4H-SiC(0001)", "method": "The line-up is the mean of 10 stacks in r²SCAN, and the insulator's edges are the median of 6 vibrating cells in dielectric-dependent PBE0. All were quenched with the learned potential PET-MAD. The channel's edges are HSE06's, with spin–orbit coupling. The code is our DFT code, but for the channel's lattice and spin–orbit shift and the permittivity, which are VASP's. The interfaces are abrupt, with no interlayer. A stack has a gap if r²SCAN gives it over 0.3 eV at its one k-point. The others are averaged in, and the barriers are unsound if they are the majority. The optical permittivity is from r²SCAN in VASP.", "check_against_measurements": {"summary": "Barriers for holes were compared with 18 photoemission values from three groups, mostly of simple oxides on GaN. A change of insulator within one group's values was 0.63 eV off, against 1.03 eV for predicting no change, but among the metal oxides alone it was hardly better than predicting no change. Barriers for electrons failed the same check (1.6 eV off, no better than no change), and oxynitrides, the interface's own dipole and the other properties are unchecked.", "properties": {"barrier for holes": {"bar": "missed, with an error in a change of 0.63 eV, where 0.5 was allowed and predicting no change gives 1.03", "least_change_taken_as_resolved": "0.65 eV"}}, "failed": {"barrier for electrons": "an error in a change of 1.63 eV, against a bar of 0.50 and 1.60 for predicting no change"}}, "known_limit": "Against 12 measured cases on GaN and SiC, ten of this method's conduction edges were within about 0.8 eV, as often high as low. MgO's was about 3 eV too low, and that of an oxide of Al and Ti 1.5 eV too high. So a change in the barrier for electrons between insulators was no better than predicting none. Where our DFT code holds a lanthanide's 4f shell in the core, it uses pslibrary's PAW files with an added f projector. That projector was set by agreement with VASP, so a repeat in VASP isn't wholly independent.", "caveats": ["The learned potential treated Sm as Y. DFT has Sm with its 4f shell in the core, so the edges leave out any 4f levels.", "By our own rule, a cell is partly crystallised if its cations' strongest Bragg peak is over half a perfect crystal's. Glassy ones have 0.15 to 0.4 of it, and some lie between.", "The hybrid's gaps of these glasses can miss those of real films by about 2 eV either way. Silica's is 9.9 eV against a measured 8.9 (Afanas'ev and Stesmans, 2000), and MgO's barriers on GaN are 2.3 eV for holes and 0.1 for electrons, against a measured 1.2 and 2.8 (Supardan and colleagues, 2019)."], "percent_of_stacks_with_a_gap": 100.0, "channel_gap_ev": 3.137, "values": {"electron_barrier_ev": 0.458, "hole_barrier_ev": 2.27, "insulator_gap_ev": 5.865, "density_g_cm3": 7.897, "optical_permittivity": 4.033}, "standard_errors_of_sampling": {"electron_barrier_ev": 0.112, "hole_barrier_ev": 0.111, "insulator_gap_ev": 0.116, "density_g_cm3": 0.095, "optical_permittivity": 0.038}, "partly_crystallised_but_counted_with_the_rest": {"stacks": "2 of 10", "cells_of_the_glass": "0 of 6"}, "definitions": "The barrier for holes is the channel's valence edge less the insulator's, and that for electrons is the insulator's conduction edge less the channel's. By our own rule, the glass's valence edge passes over one filled level for every 20 anions, which in oxides usually puts it 0.2 to 0.7 eV under the highest, and with nitrogen can put it further. Its conduction edge passes over up to as many empty levels that are spread over fewer than ten atoms.", "run_times": ["r²SCAN and HSE06 on the channel's crystal in our DFT code (8 atoms): 8 s on 16 vCPUs (Intel Xeon).", "melt, quench and vibrations of the glass with PET-MAD, 6 runs (100 atoms): 1,851 to 1,987 s each on 4 vCPUs (AMD EPYC).", "r²SCAN relaxation of the glass in our DFT code, 6 runs (100 atoms): 214 to 897 s each on 16 vCPUs (Intel Xeon).", "levels of the glass in our DFT code, once with HSE06 and twice with dielectric-dependent PBE0, 6 runs (100 atoms): 527 to 789 s each on 16 vCPUs (Intel Xeon).", "melt and quench of the insulator on the channel with PET-MAD, 10 runs (269 atoms): 707 to 1,552 s each on 16 vCPUs (AMD EPYC, Intel Xeon).", "r²SCAN relaxation of the stack in our DFT code, 10 runs (365 atoms): 234 to 683 s each on 16 vCPUs (AMD EPYC, Intel Xeon)."]}